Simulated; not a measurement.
{"formula": "BiCu3O2(SeO3)2Cl", "space_group": "Pmmn", "property": "the electronic and static permittivities, Born charges and optical vibrations at Γ", "method": {"name": "the dielectric response, starting from the crystal as relaxed in HSE06", "program": "our DFT code", "as_run": ["Our DFT code calculated the response to a field and the vibrations at Γ by perturbation theory in HSE06, for the relaxed crystal, in its magnetic order. The force constants come from a coarser k-mesh than usual, on which soft polar vibrations come out too soft."], "in_general": "Perturbation theory gives the electronic permittivity and, except in most magnets, the Born charges. Where it can't take the ground state's functional, another stands in. Harmonic vibrations give the ions' part. Against measurements, r²SCAN's electronic permittivity was typically 5% off (HSE06's 2%), at worst 31% high or 66% low, and the top frequency 3%. Across 120 crystals, r²SCAN's static permittivity was typically 4% off below 20, and 21% above. Our DFT code gives the electrons' response and force constants. A repeat uses VASP. Our own scripts take slopes where runs give only forces or Berry phases, impose symmetry and sum rules, find the modes, and apply Gonze and Lee's formulas."}, "notes": ["Our DFT code calculated the response to a field and the vibrations at Γ by perturbation theory in HSE06, for the relaxed crystal, in its magnetic order. The force constants come from a coarser k-mesh than usual, on which soft polar vibrations come out too soft."], "caution": "Some of these results are doubtful; see the notes after them.", "structure": {"origin_choice": 2, "cell": {"a": 6.364, "b": 9.674, "c": 7.364}, "sites": [["Bi", "2a", 0.25, 0.25, 0.2354], ["Cu", "2a", 0.25, 0.25, 0.7945], ["Cu", "4c", 0, 0, 0], ["Se", "4e", 0.25, 0.5563, 0.6175], ["Cl", "2b", 0.25, 0.75, 0.1453], ["O", "4e", 0.25, 0.1142, 0.9915], ["O", "4e", 0.25, 0.1158, 0.5953], ["O", "8g", 0.042, 0.5835, 0.7588]], "relaxed_in": "HSE06", "starting_structure": "a measured one from the Crystallography Open Database"}, "values": {"electronic_permittivity": null, "static_permittivity": null, "refractive_index": null, "birefringence": null, "lowest_optical_vibration_at_Γ_in_cm⁻¹": null, "highest_vibration_at_Γ_without_the_longitudinal_shift_in_cm⁻¹": null, "highest_vibration_at_Γ_with_the_longitudinal_shift_in_cm⁻¹": null}, "notes_on_the_results": {"notes": ["This tool's values are printed only as calculated, and are too unsure to count as results. It has a soft vibration that may be polar, which may need a finer k-mesh than is used for a cell of this size.", "Electronic permittivity ε∞, with the ions held: 3.96 along a, 3.94 along b and 3.52 along c, with a mean of 3.81. Well below the gap and above the vibrations, the mean gives a refractive index of 1.951, and the birefringence is 0.113. Light that passes straight through the layers has indices of 1.985 and 1.989, which differ by 0.005.", "Born charges in e, as means over directions, with their range over an element's sites: Bi +4.70, Cu +1.93 to +1.95, Se +2.85, Cl −1.40, O −1.90 to −1.73.", "The static permittivity is too unsure to count as a result. A vibration at Γ is imaginary, at 45i cm⁻¹, so in HSE06 the crystal would distort, unless zero-point motion or heat holds it. The ions' response holds only at a minimum. Moving the atoms along the vibration at 45i cm⁻¹ would lower the space group to Pmn2_1. From the electrons and the real vibrations alone, the static permittivity would be 11.6 along a, 9.46 along b and 7.23 along c, with a mean of 9.44.", "Optical vibrations at Γ, without the longitudinal shift, run from 45i to 884 cm⁻¹, and number 87. Other imaginary ones lie at 36i and 16i cm⁻¹. The lowest one's kinetic energy is 74% Cl and 25% Cu, and the highest one's 88% O and 12% Se. With the field that a long polar wave brings, the highest frequency in any direction is 885 cm⁻¹.", "By site, the lowest vibration's kinetic energy is 74% Cl, 14% Cu2 and 11% Cu1."], "on_the_method": {"caveats": ["This tool's values are printed only as calculated, and are too unsure to count as results. It has a soft vibration that may be polar, which may need a finer k-mesh than is used for a cell of this size.", "The static permittivity is too unsure to count as a result. A vibration at Γ is imaginary, at 45i cm⁻¹, so in HSE06 the crystal would distort, unless zero-point motion or heat holds it.", "Other imaginary ones lie at 36i and 16i cm⁻¹."]}}, "run_times": {"this_calculation": ["Our DFT code, HSE06 DFPT Γ-point phonons with their ground state (30 atoms, 12 k-points, spin-polarised): 2.0 h on 32 vCPUs (Intel Xeon).", "Our DFT code, HSE06 single point (30 atoms, 24 k-points, spin-polarised): 82 s on 16 vCPUs (AMD EPYC).", "Our DFT code, HSE06 DFPT permittivity and Born charges with their ground state (30 atoms, 24 k-points, spin-polarised): 32 min on 32 vCPUs (AMD EPYC).", "Together these used 80 vCPU-hours."]}}